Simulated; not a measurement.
{"formula": "Hf3Fe2Zn", "space_group": "P4/mmm", "property": "magnetic ground state among collinear orders", "method": {"name": "r²SCAN", "program": "dft", "known_error": "On metals of V to Ni other than oxides and halides in our tests, it told rightly whether a magnet has a net moment or is an antiferromagnet in 82 of 96, made strong magnets' net moments 14% too large on average, and gave moments to 13 of 22 that have no magnetic order. Its competing phases and elements may have used any of our builds. Put on one zero, their energies agreed within 0.13 meV per atom in nine of ten, but about one magnetic run in fifty ended in another state."}, "notes": ["The moments are spins alone, and a site's is that within a sphere whose radius is about 0.4 of its atom's shortest bond.", "A label such as Hf2 counts that element's sites, in the structure's order.", "The values with spin–orbit coupling rest on a further run, with no atom moved and the spins started along c. All the others leave it out.", "r²SCAN puts the magnetic metals Cr, Fe and Co too low in energy beside many of their compounds, so one that has been made can seem unstable, most of all where that element is among its competing phases.", "Plain r²SCAN's moments in the antiferromagnetic metals that we tested were about right where the measured ones are large, but 1 to 2 μB too high where those are about 2 μB or less. Plain r²SCAN also gives moments, small or large, to many metals that have no magnetic order."], "caution": "Some of these results are doubtful; see the notes after them.", "structure": {"cell": {"a": 3.205, "c": 9.581}, "sites": [["Hf", "1a", 0, 0, 0], ["Hf", "2g", 0, 0, 0.3198], ["Fe", "2h", 0.5, 0.5, 0.1658], ["Zn", "1d", 0.5, 0.5, 0.5]], "relaxed_in": "r²SCAN", "starting_structure": "a calculated one from the Alexandria database"}, "values": {"magnetic_order": "antiferromagnetic", "kind_of_order_is_decided_in_this_method": false, "net_moment_μB_per_formula_unit": 0.0, "site_moments_μB": {"Hf2": [0.22, -0.22], "Fe": [1.4, -1.4]}, "with_spin_orbit": {"sizes_of_spin_moments_μB": {"Hf": {"from": 0.0, "to": 0.21}, "Fe": 1.42}}, "without_it_on_the_same_k_points": {"sizes_of_spin_moments_μB": {"Hf": {"from": 0.0, "to": 0.21}, "Fe": 1.41}}, "list_of_orders": [{"order": "spins opposed in none of the Fe–Fe pairs at 3.21 Å, none at 3.23 Å and all at 6.38 Å", "energy_meV_per_magnetic_atom": -0.6}, {"order": "parallel spins", "energy_meV_per_magnetic_atom": 0}, {"order": "the ground state's order (spins opposed in none of the Fe–Fe pairs at 3.21 Å, all at 3.23 Å and none at 6.38 Å)", "energy_meV_per_magnetic_atom": 0.8}, {"order": "spins opposed in none of the Fe–Fe pairs at 3.21 Å, all at 3.23 Å and all at 6.38 Å", "energy_meV_per_magnetic_atom": 7.0}, {"order": "spins opposed in all of the Fe–Fe pairs at 3.21 Å, none at 3.23 Å and all at 6.38 Å (0.9 μB on Fe)", "energy_meV_per_magnetic_atom": 128}]}, "ground_state": {"method": "r²SCAN", "program": "dft", "energy_above_hull_meV_per_atom": 54}, "notes_on_the_results": {"notes": ["By their coarse meshes of k-points, the list's energies can be several meV off.", "The magnetic order is undecided, since the lowest states are too close to rank with confidence. One of them has a net moment of 0.9 μB per formula unit, and the values are for another. Spins are opposed in all of the Fe–Fe pairs at 3.18 Å and in none at 3.21 Å. The spins form (001) layers 3.2 to 6.4 Å apart, two up and two down.", "This is the lowest state found from 20 collinear starts. The list's distances and energies, per Fe, are from rougher runs with fewer k-points, on the structure relaxed from parallel spins. With the two compared states relaxed and with the full k-points, this state lies 1.4 meV per Fe below parallel spins. The order that is lowest in the list has no final run to set against this one, so the pattern of the opposed spins is in doubt. The list leaves out further states, from +47 up."]}}